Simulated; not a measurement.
{"formula": "HfTiAu", "space_group": "P4/nmm", "property": "orbital make-up of the electronic states", "method": {"name": "r²SCAN, with Löwdin's projections of the states", "program": "our DFT code", "known_error": "In our tests on 61 crystals, our DFT code and VASP agreed within 0.05 eV on a centre and 1 point on a share nine times in ten, but another choice of orbitals often changes a share by 10 to 60% of itself, and typically moves a centre by 0.1 eV, or by 0.3 for an early metal's d and 0.7 for a metal's p."}, "notes": ["Our DFT code projects the states on free atoms' orbitals, made orthogonal by Löwdin's method, and our own script averages over energy, so counts and shares are approximate.", "A shell's centre is the mean energy of the middle 80% of its filled states, over all its element's atoms, and its marks are the means around their 10% and 90% points. Its count includes its share of the bonds, so a formally empty shell has one too.", "Energies are from the Fermi level, and states are counted down to −12 eV, or −17 for Hf 5d and Ti 3d. A shell may have gaps between its marks, so its centre is a mean and needn't be a level. Weight in a distant band can pull a mark far out, and the centre too.", "Densities of states are of both spins, and are converged to about 5%, except beside narrow peaks and in dips. Those at the Fermi level are averaged over about 0.1 eV, so beside a steep edge they take in its tail.", "The rest of the states lies in shells that aren't named, such as most elements' outer s, or in no orbital, as between the atoms. Most metals' empty p shells aren't projected on, so their neighbours' counts and shares take in part of that weight.", "These states are calculated without spin–orbit coupling, which would split Au 5d and Hf 5d."], "caution": "The crystal's structure or ground state is in some doubt; see the notes after the results.", "structure": {"origin_choice": 2, "cell": {"a": 3.512, "c": 9.102}, "sites": [["Hf", "2c", 0.25, 0.25, 0.2423], ["Ti", "2c", 0.25, 0.25, 0.5639], ["Au", "2c", 0.25, 0.25, 0.9096]], "relaxed_in": "r²SCAN", "starting_structure": "a calculated one from the Alexandria database"}, "values": {"filled_shells": {"Hf 5d": {"electrons_per_atom": 3.1, "centre_eV": -2.2, "lower_mark_eV": -5.9, "upper_mark_eV": -0.4}, "Ti 3d": {"electrons_per_atom": 2.9, "centre_eV": -1.11, "lower_mark_eV": -2.4, "upper_mark_eV": -0.2}, "Au 5d": {"electrons_per_atom": 9.5, "centre_eV": -5.4, "lower_mark_eV": -6.6, "upper_mark_eV": -4.0}}, "states_at_the_fermi_level_per_eV_per_atom": 0.53, "mean_states_per_eV_per_atom_in_ranges_from_the_fermi_level": {"−1.5 to 0 eV": 0.86, "−0.3 to 0 eV": 0.75, "0 to 0.3 eV": 0.52, "0 to 1.5 eV": 0.76}, "shares_at_the_fermi_level_percent": {"Ti 3d": 47, "Hf 5d": 30, "Au 5d": 3, "the rest": 20}, "states_at_the_fermi_level_per_eV_per_atom_of_its_element": {"Hf 5d": 0.47, "Ti 3d": 0.75, "Au 5d": 0.045}}, "ground_state": {"method": "r²SCAN", "program": "our DFT code", "energy_above_hull_meV_per_atom": 75, "magnetic_order": "antiferromagnetic", "kind_of_order_is_decided_in_this_method": false}, "notes_on_the_results": {"notes": ["Within 1.5 eV of the Fermi level the density of states, per eV and atom and averaged over about 0.1 eV, is highest (1.52) at +0.70 eV. It stays above half of that from +0.53 to +1.03 eV. Within 1.5 eV of the Fermi level it is lowest (0.33) at +0.40 eV.", "The remaining notes are on the crystal's structure and ground state.", "The magnetic order is undecided, since the lowest states are too close to rank with confidence. Only some starts reach its moments, and DFT often gives such a metal moments that the real one lacks, so this one's may not be real.", "In its magnetic order, a distortion strains the crystal by up to 0.3%, which is averaged out in the structure that is given."]}, "run_times": {"this_property": ["Our DFT code, r²SCAN single point with density of states (12 atoms, 200 k-points, 1,520-point k-mesh for the density of states, spin-polarised): 1.7 min on 16 vCPUs (AMD EPYC)."]}}